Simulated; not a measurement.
{"formula": "CuNiSbS3", "space_group": "P2_12_12_1", "property": "point defect", "of": {"defect": "S vacancy", "site": ["S", "4a", 0.2146, 0.1253, 0.9094]}, "method": {"name": "DD-RSH-CAM supercell at one k-point, with the atoms held where r²SCAN left them after a search in PBEsol, and corrected for its size", "program": "VASP 6.6.1, with our DFT code for the band gap and the permittivities, and pydefect 0.10.1 for the correction", "known_error": "Seven anion vacancies' levels were 0.2 eV from measured ones on average."}, "notes": ["The remaining notes are on the crystal's structure and ground state.", "r²SCAN puts Cu's and Ag's filled d levels too high, so such a compound's gap is typically 0.6 to 1.1 eV too narrow, and can close."], "caution": "Some of these results are doubtful; see the notes after them.", "values": {"stable_charges": null, "transition_levels": null}, "structure": {"cell": {"a": 4.907, "b": 7.44, "c": 12.326}, "sites": [["Cu", "4a", 0.0201, 0.1209, 0.4366], ["Ni", "4a", 0.0081, 0.6291, 0.7488], ["Sb", "4a", 0.0458, 0.1275, 0.1331], ["S", "4a", 0.2146, 0.1253, 0.9094], ["S", "4a", 0.223, 0.6296, 0.9075], ["S", "4a", 0.2191, 0.3768, 0.7045]], "relaxed_in": "r²SCAN", "starting_structure": "a calculated one from the Materials Project"}, "ground_state": {"method": "r²SCAN", "program": "our DFT code", "energy_above_hull_meV_per_atom": 0, "magnetic_order": "none"}, "notes_on_the_results": {"notes": ["Those differ slightly, which adds to the error of any difference between the runs, and can by itself fail a check.", "Charges from +2 to 0 were calculated, in a supercell of 96 atoms whose images lie 12.3 Å apart. There, at one mean-value k-point, away from Γ, VASP relaxed nine defect structures with PBEsol, and then, with r²SCAN, the best at each charge that the defect held. A relaxation stops, often at its first step in the second functional, once it is predicted to gain under 4 meV more in the first or 8 meV in the second, and that gain is counted. One that runs out of steps may have up to 50 meV left. The size correction (after Kumagai and Oba) uses a static permittivity of 22 to 29 by axis, from our DFT code's perturbation theory with r²SCAN. That functional gives this crystal a direct gap of only 0.50 eV, so the permittivity is a rough one, from a coarse k-mesh that avoids the points of high symmetry. Of three sites it is on the one that is lowest at a charge of +2, by 0.12 and 0.16 eV in PBEsol. Its other charges were started only there, and on another site its levels may differ.", "VASP then ran DD-RSH-CAM on two of the defect's structures and on the perfect cell, with the atoms held. Those are the states that were stable in r²SCAN or might become so, and the hybrid hasn't tested any other charge. The valence-band top is the perfect cell's highest level, moved by r²SCAN's step from its k-point to the true top, and the gap of 1.8 eV is DD-RSH-CAM's by our DFT code. These values leave out spin–orbit coupling, which narrows the ground state's gap by 0.02 eV. DD-RSH-CAM's share of exact exchange falls from 100% at short range to 5% at long range, which is the inverse of the crystal's electronic permittivity, and is half way between at 0.4 Å. Where a band edge is made of d levels whose shell isn't full, DD-RSH-CAM's gap can be far too wide: by 1 to 3 eV in the monoxides from MnO to NiO (Liu et al., 2020, J. Phys.: Condens. Matter 32, 015502). In our tests it is 0.7 eV too wide in TiO₂, whose shell is empty, and in LiCoO₂, whose cobalt has no moment, it is 6.5 eV where HSE06 gives 4.2. In our tests DD-RSH-CAM gives Cu₂O its measured gap, but makes those of CuCl, CuBr and CuI 0.5 to 0.8 eV too wide.", "Its levels in DD-RSH-CAM aren't settled, since not every run finished soundly.", "Counting from the valence-band top, the study from r²SCAN's energies, in HSE06's gap of 1.4 eV, has (+1/0) at 0.44 eV. That puts (+1/0) 0.99 eV below HSE06's conduction-band bottom.", "These further numbers aren't settled. DD-RSH-CAM has only a state at a charge of 0, and so no level."]}, "run_times": {"this_property": ["Our DFT code, r²SCAN DFPT permittivity and Born charges with their ground state (24 atoms, 108 k-points, further k-points of its own for the field's response): 4.8 min on 16 vCPUs (AMD EPYC).", "Our DFT code, RPA@r²SCAN dielectric matrix at one q-point with its ground state (24 atoms, 2 k-points, 1,877 empty bands, 150 eV screening cutoff): 87 s on 16 vCPUs (AMD EPYC).", "Our DFT code, DD-RSH-CAM single point (24 atoms, 54 k-points): 5.5 min on 32 vCPUs (AMD EPYC).", "Our DFT code, DD-RSH-CAM's screened stand-in single point with band energies (24 atoms, 54 k-points, bands at 5 k-points): 9.6 min on 32 vCPUs (AMD EPYC).", "Our DFT code, r²SCAN single point (24 atoms, 24 k-points): 29 s on 4 vCPUs (AMD EPYC).", "Our DFT code, HSE06 single point with band energies (24 atoms, 54 k-points, bands at 5 k-points): 7.3 min on 32 vCPUs (AMD EPYC).", "Our DFT code, r²SCAN single point with band energies (24 atoms, 48 k-points, bands at 4 k-points): 46 s on 4 vCPUs (AMD EPYC).", "Our DFT code, r²SCAN DFPT permittivity and Born charges with their ground state (24 atoms, 30 k-points): 20 min on 16 vCPUs (AMD EPYC).", "Our DFT code, r²SCAN DFPT Γ-point phonons with their ground state (24 atoms, 30 k-points): 3.2 h on 16 vCPUs (AMD EPYC).", "pydefect, finite-size charge corrections, 8 runs: 2 to 3 s each on 4 vCPUs, summing to 19 s.", "Its runs, timed or not, include those on the perfect crystal, and the semilocal search for the defect's structures."]}}